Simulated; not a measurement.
{"formula": "CoP2", "space_group": "P2_1/c", "property": "relaxed structure and ground state", "method": {"name": "PBEsol", "program": "dft", "in_general": "The crystal is relaxed with density functional theory in a plane-wave PAW code, using PBEsol, a GGA functional, with spin. DFT starts from a learned potential's guess (PET-MAD or PET-OMat) where that lies near the starting structure, and from the starting structure too where the guess goes far. A few collinear magnetic orders are tried wherever a moment survives, and the relaxation keeps the starting symmetry unless such an order lowers it. All this is at 0 K, for perfectly ordered crystals, without zero-point energy, spin–orbit coupling, a Hubbard U or long-range dispersion forces."}, "values": {"volume_Å3_per_atom": 12.64, "density_g_per_cm3": 5.29, "formation_energy_eV_per_atom": -0.676, "band_gap_eV": 0.52, "least_direct_gap_eV": 0.52, "magnetic_order": "none"}, "structure": {"cell": {"a": 5.475, "b": 5.484, "c": 5.555, "beta": 114.55}, "sites": [["Co", "4e", 0.2277, 0.001, 0.2101], ["P", "4e", 0.1604, 0.1297, 0.8167], ["P", "4e", 0.3429, 0.6284, 0.1293]], "relaxed_in": "PBEsol", "starting_structure": "a measured one from the Crystallography Open Database", "before_relaxation": {"space_group": "P2_1/c", "cell": {"a": 5.551, "b": 5.549, "c": 5.614, "beta": 114.71}, "sites": [["Co", "4e", 0.2292, 0.0012, 0.2141], ["P", "4e", 0.1617, 0.1279, 0.818], ["P", "4e", 0.341, 0.6267, 0.1352]]}}, "measured": ["Measured at an unlisted temperature: a = 5.551 Å, b = 5.549 Å, c = 5.614 Å and β = 114.71° (Jeitschko et al., Journal of Solid State Chemistry 52, 320, 1984; COD 1536136). The relaxed volume is 3.4% smaller. In the measured cell, the relaxed fractional coordinates put every atom within 0.04 Å of its measured place."], "notes_on_the_results": {"notes": ["Relaxed CoP₂: space group P2_1/c, 12 atoms in the primitive cell, 12.64 Å³ per atom, 5.29 g/cm³", "Neighbours: Co has 6 P at 2.18 to 2.26 Å and 1 Co at 2.61 Å [CoP₆ octahedron, angles 79 to 106°]. P1 has 3 Co (2 at 2.18 and 1 at 2.19 Å) and 1 P at 2.22 Å. P2 has 1 P at 2.22 Å and 3 Co (1 at 2.24, 1 at 2.25 and 1 at 2.26 Å).", "Formation energy: −0.676 eV per atom, from ferromagnetic hcp Co (space group P6_3/mmc) and black P (space group Cmce; measured enthalpies start from red P or else from white P, which lies higher).", "Magnetism: no moments survive from a start with parallel spins.", "Band gap (PBEsol): 0.52 eV, direct, at the zone-boundary point k = (0.5, 0, 0). The conduction bands are as low at a point near k = (0.18, 0.43, 0.23), to within 0.01 eV. Here k is in the reciprocal axes of the conventional cell."]}, "run_times": {"this_calculation": ["The learned potential PET-OMat, first guess at the structure, which DFT may not use (12 atoms): 7 s on 4 vCPUs (Intel Xeon).", "PBEsol single point, 3 runs (12 atoms): from 6 s (60 k-points, spin-polarised) to 10 s (256 k-points) on 4 vCPUs (AMD EPYC), summing to 24 s.", "PBEsol relaxation (12 atoms, 128 k-points, 7 steps): 12 s on 4 vCPUs (AMD EPYC).", "PBEsol single point with band energies (12 atoms, 144 k-points, bands at 257 k-points): 12 s on 16 vCPUs (Intel Xeon).", "PBEsol single point with band energies, 2 runs (12 atoms, 144 k-points): 7 s (bands at 11 k-points) and 9 s (bands at 54 k-points) on 4 vCPUs (AMD EPYC).", "Together these used 7.1 vCPU-minutes."]}}